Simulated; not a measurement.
{"formula": "AgCd2InSe4", "space_group": "I-42m", "property": "Bader charges", "method": {"name": "r²SCAN+rVV10, with Bader's analysis of the density", "program": "our DFT code", "known_error": "In our tests on over 100 crystals, our DFT code's and VASP's mean charges of an element differed by 0.01 e in the median, and by about 0.3 e at most, in perchlorates, where our DFT code's match a calculation with all the electrons."}, "notes": ["A Bader charge is not an oxidation state: in a salt it's usually smaller, and in an alloy it also counts how the atoms share the space.", "Our own script averages the atoms' charges, and gives any maximum of the density on a bond between two like atoms of a non-metal or metalloid to those atoms.", "The remaining notes are on the crystal's structure and ground state.", "r²SCAN+rVV10 puts Cu's and Ag's filled d levels too high, so such a compound's gap is typically 0.6 to 1.1 eV too narrow, and can close."], "structure": {"cell": {"a": 6.115, "c": 11.983}, "sites": [["Ag", "2a", 0, 0, 0], ["Cd", "4d", 0, 0.5, 0.25], ["In", "2b", 0, 0, 0.5], ["Se", "8i", 0.2468, 0.2468, 0.3769]], "relaxed_in": "r²SCAN+rVV10", "starting_structure": "a calculated one from the Alexandria database"}, "values": {"mean_charges_e": {"Ag": 0.32, "Cd": 0.81, "In": 1.15, "Se": -0.77}, "mean_basin_volumes_Å3": {"Ag": 24.1, "Cd": 22.1, "In": 21.2, "Se": 33.6}}, "ground_state": {"method": "r²SCAN+rVV10", "program": "our DFT code", "energy_above_hull_meV_per_atom": 1, "magnetic_order": "none"}, "run_times": {"this_property": ["Our DFT code, r²SCAN+rVV10 single point with Bader charges (8 atoms, 200 k-points): 15 s on 4 vCPUs (AMD EPYC)."]}}